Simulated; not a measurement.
{"formula": "K2LiCdF6", "space_group": "Fm-3m", "property": "relaxed structure and formation energy", "method": {"name": "r²SCAN", "program": "dft", "known_error": "On oxides and halides in our tests, it missed measured formation enthalpies by 0.07 eV per atom and volumes by 1% on average. Its competing phases and elements may have used any of our builds. Put on one zero, their energies agreed within 0.13 meV per atom in nine of ten, but about one magnetic run in fifty ended in another state."}, "notes": ["A learned potential took the relaxation's first steps, and DFT finished it. No distortion of lower symmetry was looked for, except any that an order of spins or orbitals brings, so the crystal may be unstable against one.", "The hull is built from a list of measured and predicted phases of these elements, in the same method. Most of those were relaxed by a learned potential and then loosely by DFT, which in a few left the potential's cell as it was.", "The states at the Fermi level are averaged over about 0.1 eV.", "The formation energy is relative to bcc K, bcc Li, hcp Cd and F₂ molecules.", "Our list of phases has no other structure of this formula, so none was compared.", "Without a U, r²SCAN can turn an insulating oxide or halide with moments into a metal.", "r²SCAN can give a metal moments that are too large, or that the real one lacks, and can choose the wrong order."], "caution": "Some of these results are doubtful; see the notes after them.", "values": {"formation_energy_eV_per_atom": -2.584, "energy_above_hull_meV_per_atom": 18, "cohesive_energy_eV_per_atom": 3.55, "band_gap_eV": 0.0, "states_at_fermi_level_per_eV_per_atom": 0.4, "unenhanced_sommerfeld_coefficient_mJ_per_K2_per_mol_of_atoms": 0.93, "density_g_per_cm3": 3.7, "volume_Å3_per_atom": 13.96, "magnetic_order": "ferromagnetic", "kind_of_order_is_decided_in_this_method": true, "net_moment_μB_per_formula_unit": 1.0, "dimensions_of_bonding": 3, "is_polar": false, "nearest_neighbours_Å": {"Li–F": 2.0, "Cd–F": 2.12, "K–F": 2.91}, "neighbours": {"K": "12 F at 2.91 Å [KF₁₂ cuboctahedron]", "Li": "6 F at 2.00 Å [LiF₆ octahedron]", "Cd": "6 F at 2.12 Å [CdF₆ octahedron]", "F": "1 Li at 2.00 Å, 1 Cd at 2.12 Å and 4 K at 2.91 Å"}, "shortest_distances_of_other_pairs_Å": {"K–Li": 3.57, "K–Cd": 3.57}, "lowest_mixture_of_other_formulas": [{"formula": "KCdF3", "space_group": "Pnma", "share_of_atoms": 0.5, "formation_energy_eV_per_atom": -2.707, "structure_is_from": "the Materials Project"}, {"formula": "KF2", "space_group": "I4/mmm", "share_of_atoms": 0.3, "formation_energy_eV_per_atom": -2.048, "structure_is_from": "our own calculations"}, {"formula": "LiF", "space_group": "Fm-3m", "share_of_atoms": 0.2, "formation_energy_eV_per_atom": -3.171, "structure_is_from": "the Materials Project"}], "energy_above_that_mixture_meV_per_atom": 18}, "structure": {"cell": {"a": 8.235}, "sites": [["K", "8c", 0.25, 0.25, 0.25], ["Li", "4a", 0, 0, 0], ["Cd", "4b", 0.5, 0.5, 0.5], ["F", "24e", 0.2427, 0, 0]], "relaxed_in": "r²SCAN", "before_relaxation": {"source": "a calculated one from the Open Quantum Materials Database", "space_group": "Fm-3m", "cell": {"a": 8.112}, "sites": [["K", "8c", 0.25, 0.25, 0.25], ["Li", "4a", 0, 0, 0], ["Cd", "4b", 0.5, 0.5, 0.5], ["F", "24e", 0.2391, 0, 0]]}}, "notes_on_the_results": {"notes": ["Through its 6 F, Li shares corners with 6 Cd. Through its 6 F, Cd shares corners with 6 Li. That count leaves out K.", "The Cd ions lie on a symmetry axis and, by a rough count from the net moment, may have their d level partly filled. Uniform strains that split it led to no clearly lower state, but no run started from a Jahn–Teller distortion that alternates from ion to ion. So r²SCAN could have missed a gap that needs such a distortion, or an order of the orbitals or charges."]}, "run_times": {"relaxation_and_ground_state": ["The learned potential PET-MAD, first guess at the structure, which DFT may not use (10 atoms): 13 s on 4 vCPUs (AMD EPYC).", "r²SCAN single point, 13 runs: from 4 s (10 atoms, 5×5×5 k-mesh, light settings) to 16 s (20 atoms, 64 k-points, spin-polarised, light settings) on 4 vCPUs (Intel Xeon), summing to 2.0 min.", "r²SCAN single point, 2 runs (spin-polarised): 19 s (20 atoms, 512 k-points) and 20 s (40 atoms, 64 k-points, light settings) on 16 vCPUs (Intel Xeon).", "r²SCAN relaxation, 5 runs (spin-polarised): from 6 s (10 atoms, 7×7×7 k-mesh, 5 steps) to 83 s (40 atoms, 100 k-points, 6 steps) on 16 vCPUs (Intel Xeon), summing to 2.9 min.", "r²SCAN single point with band energies (10 atoms, 1,024 k-points, bands at 68 k-points, spin-polarised): 10 s on 16 vCPUs (Intel Xeon).", "r²SCAN single point with band energies (10 atoms, 1,024 k-points, bands at 2 k-points, spin-polarised): 16 s on 4 vCPUs (Intel Xeon).", "Together these used 70 vCPU-minutes."]}}